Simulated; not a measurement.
{"formula": "Ag6CuCl12", "space_group": "P-1", "property": "magnetic ordering temperature, exchange couplings and magnons", "method": {"name": "r²SCAN+U+rVV10 (U = 3 eV on Cu) fit to collinear orders' energies, with a classical Monte Carlo", "program": "The DFT code and UppASD 6.0.2", "known_error": "Our tests had too few crystals with such spins to give its error."}, "notes": ["These values belong to the calculated collinear order, which may well not be the real one, and another order would have others.", "The couplings are from the energies of collinear orders, with the relaxed crystal held. 14 runs were made, in cells of up to 38 atoms. The k-meshes have 48 to 60 points.", "The Curie–Weiss temperature is much rougher than an ordering temperature, and can have the wrong sign where couplings compete.", "With the same couplings, quantum spins S would have mean-field and Curie–Weiss temperatures (S + 1)/S times as large as these classical ones.", "With a U the couplings and magnons may still be too strong. Classical spins order too low, which can hide that in the temperature.", "The remaining notes are on the crystal's structure and ground state.", "In our tests on five chlorides and bromides, the gap in r²SCAN with a U was up to 1.5 eV too narrow.", "r²SCAN+U+rVV10 can choose the wrong magnetic order, or give one to a crystal that really has none.", "Where Cu is beyond divalent, the gap and the moments can be false: r²SCAN with a U gave both to LaCuO₃, whose films are paramagnetic metals (Wang et al., arXiv:2504.07369, 2025)."], "caution": "Some of these results are doubtful; see the notes after them.", "structure": {"cell": {"a": 6.959, "b": 7.733, "c": 9.301, "alpha": 66.38, "beta": 75.03, "gamma": 79.25}, "sites": [["Ag", "2i", 0.136, 0.7695, 0.6403], ["Ag", "2i", 0.281, 0.4169, 0.4564], ["Ag", "2i", 0.4031, 0.2552, -0.1179], ["Cu", "1a", 0, 0, 0], ["Cl", "2i", 0.0833, 0.1888, 0.1156], ["Cl", "2i", 0.0615, 0.4318, 0.7088], ["Cl", "2i", 0.2123, 0.0965, 0.5259], ["Cl", "2i", 0.325, 0.9337, 0.9166], ["Cl", "2i", 0.3511, 0.7497, 0.3858], ["Cl", "2i", 0.5093, 0.4141, 0.2098]], "relaxed_in": "r²SCAN+U+rVV10 (U = 3 eV on Cu)", "starting_structure": "a calculated one from the Alexandria database"}, "values": {"curie_temperature_K": null}, "ground_state": {"method": "r²SCAN+U+rVV10", "program": "dft", "energy_above_hull_meV_per_atom": 30, "magnetic_order": "ferromagnetic", "kind_of_order_is_decided_in_this_method": false}, "notes_on_the_results": {"notes": ["The fit is too poor for any of the figures below to be given as a value. Such a misfit comes from couplings of more than two spins, from orbitals that are filled differently in different orders, or from longer couplings than could be fitted.", "They are fitted to E = −Σ J e·e over pairs of unit vectors, so a positive J favours parallel spins. There are 4 couplings, out to 9.4 Å, which take in those of longer bonds. Of the couplings, 3 are too small to tell from none, and taken as none. The fit misses the energies by 0.10 meV per spin, where those energies span 0.67 meV per spin. The spins are Cu 1.0 μB, by the orders' net moments. In this method it is a metal, whose couplings can reach much further than these cells show, so the fit is rougher than an insulator's.", "The chief couplings in meV, each with the first atom's number of such neighbours: Cu–Cu +0.24 (2 at 6.96 Å).", "All of one atom's couplings add up to: Cu +0.49 meV.", "In the model this order is stable against every small turn, so no spiral, canting or other order lies lower.", "In a classical Monte Carlo (UppASD) it orders at 0.06 K, against 1.9 K in mean field. Its couplings of over a twentieth of the strongest join the spins only into chains. The Monte Carlo's figure then rests on what little holds the order together, and on the shape of the sample that was simulated, so it isn't given as a value. Whether and where the real crystal orders would also depend on quantum fluctuations and on the anisotropy, which is left out. The Curie–Weiss temperature is +1.9 K.", "Magnons, by UppASD's linear spin-wave theory without anisotropy: their band is 2.0 meV wide, and some spins twist almost freely, at least in one direction, so no stiffness is given for the long waves. The higher magnons would be broadened by the electrons' spin flips. The model holds these small moments at a fixed size, so its magnons may be far off.", "The remaining notes are on the crystal's structure and ground state.", "The crystal's relaxation moved far from the starting structure.", "The magnetic order is undecided, since the lowest states are too close to rank with confidence."]}, "run_times": {"this_property": ["r²SCAN+U+rVV10 single point, 14 runs (38 atoms, spin-polarised): from 70 s (48 k-points) to 1.9 min (56 k-points) on 16 vCPUs (Intel Xeon), summing to 22 min.", "UppASD, classical Heisenberg Monte Carlo temperature scan with the model's ground state and spin waves (1 spin and 1 coupling per cell, supercells of some thousands of spins): 31 s on 16 vCPUs (AMD EPYC).", "Together these used 5.9 vCPU-hours."]}}